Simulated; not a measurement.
{"formula": "Ca4PuH10", "space_group": "R-3m", "property": "Bader charges", "method": {"name": "r²SCAN, with Bader's analysis of the density", "program": "our DFT code", "known_error": "In our tests on over 100 crystals, our DFT code's and VASP's mean charges of an element differed by 0.01 e in the median, and by about 0.3 e at most, in perchlorates, where our DFT code's match a calculation with all the electrons."}, "notes": ["A Bader charge is not an oxidation state: in a salt it's usually smaller, and in an alloy it also counts how the atoms share the space.", "Our own script averages the atoms' charges, and gives any maximum of the density on a bond between two like atoms of a non-metal or metalloid to those atoms.", "Electrons between the atoms, as in an electride, count as an atom's unless the density has a maximum there.", "The values leave out spin–orbit coupling.", "The remaining notes are on the crystal's structure and ground state.", "A partly filled 5f shell has several states in r²SCAN, and a calculation can end in one that is up to 0.1 eV per atom above the lowest, with another gap and another ranking of the magnetic orders. In our tests, r²SCAN's volumes for metals with moments on plutonium ran from 6% too small to 10% too large.", "The ground state's moments on plutonium are the spins alone, without the orbital moments that spin–orbit coupling brings. The real moments on plutonium, and their order, may be quite different, and in many such metals they vanish.", "DFT can miss strong correlation in the 5f bands of plutonium, so the real states at the Fermi level may be quite different.", "r²SCAN can give a metal moments that are too large, or that the real one lacks, and can choose the wrong order."], "caution": "The crystal's structure or ground state is in some doubt; see the notes after the results.", "structure": {"cell": {"a": 3.798, "c": 47.14}, "sites": [["Ca", "6c", 0, 0, 0.2], ["Ca", "6c", 0, 0, 0.4001], ["Pu", "3a", 0, 0, 0], ["H", "6c", 0, 0, 0.0488], ["H", "6c", 0, 0, 0.1502], ["H", "6c", 0, 0, 0.2497], ["H", "6c", 0, 0, 0.3499], ["H", "6c", 0, 0, 0.4498]], "relaxed_in": "r²SCAN", "starting_structure": "a calculated one from the Alexandria database"}, "values": {"mean_charges_e": {"Ca": 1.5, "Pu": 1.47, "H": -0.75}, "mean_basin_volumes_Å3": {"Ca": 13.6, "Pu": 23.4, "H": 11.8}}, "ground_state": {"method": "r²SCAN", "program": "our DFT code", "energy_above_hull_meV_per_atom": 23, "magnetic_order": "ferromagnetic", "kind_of_order_is_decided_in_this_method": false}, "notes_on_the_results": {"notes": ["The remaining notes are on the crystal's structure and ground state.", "The magnetic order is undecided, since the lowest states are too close to rank with confidence.", "Spin–orbit coupling takes the ground state's density of states at the Fermi level from 0.04 to 0.09 per eV per atom."]}, "run_times": {"this_property": ["Our DFT code, r²SCAN single point with Bader charges (15 atoms, 578 k-points, spin-polarised): 11 s on 16 vCPUs (AMD EPYC)."]}}